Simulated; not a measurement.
{"formula": "LuVO4", "space_group": "I4_1/a", "property": "electronic permittivity and Born charges", "method": {"name": "HSE06 perturbation theory, with the ions held, on the structure from r²SCAN", "program": "dft", "known_error": "In our tests of HSE06 on 19 crystals without moments, the electronic permittivity was typically 2% from the measured one, and at worst 35% too low."}, "notes": ["The indices and the reflectance, at normal incidence, hold well below the gap and above the vibrations, and the polarisability is by Clausius and Mossotti's relation. A single permittivity is a mean over directions, and the single index and the reflectance follow from the mean electronic permittivity. The principal indices are listed lowest first, and the birefringence is their spread.", "Tensors have x along a and y in the plane of a and b, and a Born tensor is that of the atom at its site's listed position, with a row for each direction of the field.", "The structure's stability wasn't tested in HSE06.", "The remaining notes are on the crystal's structure and ground state.", "A real form can lie above another if it is made at high pressure or temperature. DFT can also misrank two forms, as r²SCAN puts rutile above anatase, and hcp Co above bcc.", "In our tests on thirteen oxides of pentavalent V, the gap in r²SCAN was from 13% narrower than the measured one to 30% wider, and more often wider."], "structure": {"origin_choice": 2, "cell": {"a": 4.97, "c": 10.991}, "sites": [["Lu", "4a", 0, 0.25, 0.125], ["V", "4b", 0, 0.25, 0.625], ["O", "16f", 0.1502, 0.006, 0.2938]], "relaxed_in": "r²SCAN", "starting_structure": "a calculated one from the Materials Project"}, "values": {"electronic_permittivity": 4.48, "refractive_index": 2.12, "principal_refractive_indices": [2.051, 2.15, 2.15], "birefringence": 0.098, "reflectance_below_the_gap": 0.128, "electronic_polarisability_Å3_per_formula_unit": 8.7, "electronic_permittivity_tensor": [[4.62, 0, 0], [0, 4.62, 0], [0, 0, 4.21]], "born_charges_e": [{"site": "Lu", "mean": 4.43, "tensor": [[4.57, 0.19, 0], [-0.19, 4.57, 0], [0, 0, 4.14]]}, {"site": "V", "mean": 4.64, "tensor": [[4.85, -0.31, 0], [0.31, 4.85, 0], [0, 0, 4.22]]}, {"site": "O", "mean": -2.27, "tensor": [[-1.92, -0.97, 0.45], [-1.03, -2.79, 0.9], [0.34, 0.95, -2.09]]}]}, "ground_state": {"method": "r²SCAN", "program": "dft", "energy_above_hull_meV_per_atom": 21, "magnetic_order": "none"}, "notes_on_the_results": {"notes": ["The remaining notes are on the crystal's structure and ground state.", "The crystal's relaxation began in space group C2/c with 12 atoms in the primitive cell, and ended within 0.03 Å of the higher symmetry of space group I4_1/a.", "The crystal lies 21 meV per atom above another structure of this formula, a measured one (COD 9013518) in space group I4_1/amd."]}, "run_times": {"this_property": ["HSE06 single point (12 atoms, 32 k-points): 25 s on 16 vCPUs (AMD EPYC).", "HSE06 DFPT permittivity and Born charges with their ground state (12 atoms, 32 k-points): 1.8 min on 16 vCPUs (AMD EPYC).", "Together these used 35 vCPU-minutes."]}}